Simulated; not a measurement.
{"formula": "Ag2MgSnTe4", "space_group": "I-42m", "property": "Raman spectrum", "method": {"name": "harmonic modes at Γ, from force constants by displacements in r²SCAN+rVV10, and Born charges and Raman tensors by perturbation theory in r²SCAN, with Placzek's formula for a powder's areas at 532 nm and 300 K, off resonance", "program": "The DFT code, with our own scripts for the modes, their symmetries and their areas", "known_error": "In our tests on 40 insulators, half of 110 measured Raman lines were met within 1.4%, and nine in ten within 7%."}, "notes": ["Strongest means of largest area. Widths aren't calculated, and a narrow line may stand taller.", "Only a few kinds of bond are examined in naming a mode's motion, so it may also stretch others.", "Stability away from Γ wasn't calculated.", "The values leave out spin–orbit coupling.", "The remaining notes are on the crystal's structure and ground state.", "The ground state's two gaps alone don't show whether spin–orbit coupling has inverted the bands.", "r²SCAN+rVV10 puts Cu's and Ag's filled d levels too high, so such a compound's gap is typically 0.6 to 1.1 eV too narrow, and can close.", "With spin–orbit coupling a gap in r²SCAN+rVV10 is usually too narrow, unless the bands are inverted, so it needn't be nearer the real one than the gap without."], "caution": "Some of these results are doubtful; see the notes after them.", "structure": {"cell": {"a": 6.396, "c": 12.93}, "sites": [["Ag", "4d", 0, 0.5, 0.25], ["Mg", "2a", 0, 0, 0], ["Sn", "2b", 0, 0, 0.5], ["Te", "8i", 0.2478, 0.2478, 0.3726]], "relaxed_in": "r²SCAN+rVV10", "starting_structure": "a calculated one, made by putting other elements into a structure from the Materials Project or the Crystallography Open Database and relaxing it with the learned potential PET-OMat"}, "values": {"lines_allowed_by_symmetry": 14, "strongest_line_cm-1": null, "strongest_line_percent_of_area": null, "strongest_line_efficiency_1e-9_per_cm_per_sr": null, "total_efficiency_1e-9_per_cm_per_sr": null, "lines": [{"frequency_cm-1": 27, "symmetry": "E", "area_percent_of_strongest": null, "kinetic_energy_and_motion": "Te 52%, Ag 31%"}, {"frequency_cm-1": 32, "symmetry": "B1", "area_percent_of_strongest": null, "kinetic_energy_and_motion": "Ag 68%, Te 32%"}, {"frequency_cm-1": 52, "symmetry": "E", "area_percent_of_strongest": null, "kinetic_energy_and_motion": "Ag 47%, Te 41%"}, {"frequency_cm-1": 63, "symmetry": "B2", "area_percent_of_strongest": null, "kinetic_energy_and_motion": "Te 64%, Sn 25%"}, {"frequency_cm-1": 108, "symmetry": "B2", "area_percent_of_strongest": null, "kinetic_energy_and_motion": "Ag 74%, Te 22%; stretches Ag–Te"}, {"frequency_cm-1": 119, "symmetry": "A1", "area_percent_of_strongest": null, "kinetic_energy_and_motion": "Te 100%"}, {"frequency_cm-1": 120, "symmetry": "E", "area_percent_of_strongest": null, "kinetic_energy_and_motion": "Ag 52%, Te 38%; stretches Ag–Te"}, {"frequency_cm-1": 133, "symmetry": "A1", "area_percent_of_strongest": null, "kinetic_energy_and_motion": "Te 100%"}, {"frequency_cm-1": 134, "symmetry": "E", "area_percent_of_strongest": null, "kinetic_energy_and_motion": "Te 55%, Ag 44%; stretches Ag–Te"}, {"frequency_cm-1": 150, "symmetry": "B1", "area_percent_of_strongest": null, "kinetic_energy_and_motion": "Te 68%, Ag 32%; stretches Ag–Te"}, {"frequency_cm-1": 176, "symmetry": "E", "area_percent_of_strongest": null, "kinetic_energy_and_motion": "Sn 55%, Te 45%; stretches Sn–Te"}, {"frequency_cm-1": 182, "symmetry": "B2", "area_percent_of_strongest": null, "kinetic_energy_and_motion": "Sn 55%, Te 43%; stretches Sn–Te"}, {"frequency_cm-1": 229, "symmetry": "E", "area_percent_of_strongest": null, "kinetic_energy_and_motion": "Mg 88%"}, {"frequency_cm-1": 255, "symmetry": "B2", "area_percent_of_strongest": null, "kinetic_energy_and_motion": "Mg 84%"}], "optical_modes_by_where_symmetry_allows_them": {"Raman": "2A1 + 2B1", "Raman and infrared": "4B2 + 6E", "neither Raman nor infrared": "A2"}, "mean_electronic_permittivity": 9.54}, "ground_state": {"method": "r²SCAN+rVV10", "program": "dft", "energy_above_hull_meV_per_atom": 42, "magnetic_order": "none"}, "notes_on_the_results": {"notes": ["In r²SCAN+rVV10 the least direct gap is only 0.40 eV, under our limit of 0.7 eV, below which a response of third order depends strongly on the gap, and may not be converged. So the lines' areas are unsettled, and nothing that rests on them counts as a value.", "Its lines under 50 cm⁻¹ aren't counted among the strongest, in the shares or in the efficiencies. They lie close to the laser's own line, and their areas go nearly as the inverse square of an unsure frequency. As calculated, and in percent of the strongest line above 50 cm⁻¹, those areas are 2 at 27 and 2 at 32 cm⁻¹.", "By the unsettled areas, the line of largest area above 50 cm⁻¹, at 133 cm⁻¹ and of symmetry A1, has an efficiency of 88172 × 10⁻⁹ per cm and steradian, and 74% of the area of all the transverse lines above 50 cm⁻¹. Together, they have 119203 × 10⁻⁹ per cm and steradian.", "In the vibration at 133 cm⁻¹, with the largest move of an atom taken as 0.1 Å, the first-order changes of length include +0.05 Å for Ag–Te (2.76 Å long) and −0.10 Å for Sn–Te (2.78 Å long).", "With a least direct gap of only 0.40 eV in r²SCAN+rVV10, the Raman strengths are rough, and in our test a gap of 1.2 eV gave ZnO the wrong strongest line. They grow fast as a gap narrows, so any error in the gap shows in them, and a laser of 2.33 eV that is near the real gap, or above it, gives other strengths, by resonance.", "Polar modes are given at their transverse frequencies, with only the Raman area that is scattered within about 15 cm⁻¹ of those. Their longitudinal and oblique waves scatter at other frequencies, up to 260 cm⁻¹, and are left out of the lines, the total and the shares.", "The remaining notes are on the crystal's structure and ground state.", "Another structure of this formula, one from Alexandria in space group I-4, lies 8 meV per atom below the crystal."]}, "run_times": {"this_property": ["r²SCAN+rVV10 finite-difference Γ-point phonons with their ground state (8 atoms, 147 k-points): 3.6 min on 16 vCPUs (Intel Xeon).", "r²SCAN DFPT permittivity and Born charges with their ground state (8 atoms, 147 k-points, further k-points of its own for the field's response): 4.0 min on 4 vCPUs (Intel Xeon Platinum 8375C).", "r²SCAN DFPT Raman tensors and χ⁽²⁾ with their ground state (8 atoms, 4×4×4 k-mesh, 7×7×7 k-mesh for the density and further k-points of its own for the field's response): 16 min on 16 vCPUs (AMD EPYC).", "Together these used 5.5 vCPU-hours."]}}